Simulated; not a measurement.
{"formula": "CaMg30CrO32", "space_group": "P4/mmm", "property": "relaxed structure and formation energy", "method": {"name": "r²SCAN+U (U = 1 eV on Cr)", "program": "dft", "known_error": "On oxides and halides with a U in our tests, it missed measured formation enthalpies by 0.03 eV per atom and volumes by 1% on average. Its competing phases and elements may have used any of our builds. Put on one zero, their energies agreed within 0.13 meV per atom in nine of ten, but about one magnetic run in fifty ended in another state."}, "notes": ["A learned potential took the relaxation's first steps, and DFT finished it. No distortion of lower symmetry was looked for, except any that an order of spins or orbitals brings, so the crystal may be unstable against one.", "The hull is built from a list of measured and predicted phases of these elements, in the same method. Most of those were relaxed by a learned potential and then loosely by DFT, which in a few left the potential's cell as it was.", "The energies of the metals with a U, and of O₂, F₂ and Cl₂, each have a shift that is fitted to measured formation enthalpies.", "A label such as Mg1 counts that element's sites, in the structure's order.", "The formation energy is relative to fcc Ca, hcp Mg, Cr's fitted energy and O₂'s fitted energy.", "In our tests on oxides, the gap in r²SCAN with a U missed measured ones by 0.5 eV on average, and was about as often too wide as too narrow.", "r²SCAN+U can choose the wrong magnetic order, or give one to a crystal that really has none."], "caution": "Some of these results are doubtful; see the notes after them.", "structure": {"cell": {"a": 8.445, "c": 8.523}, "sites": [["Ca", "1a", 0, 0, 0], ["Mg", "1b", 0, 0, 0.5], ["Mg", "1d", 0.5, 0.5, 0.5], ["Mg", "2e", 0, 0.5, 0.5], ["Mg", "2f", 0, 0.5, 0], ["Mg", "4j", 0.2525, 0.2525, 0], ["Mg", "4k", 0.2502, 0.2502, 0.5], ["Mg", "8s", 0.2532, 0, 0.2533], ["Mg", "8t", 0.2512, 0.5, 0.2526], ["Cr", "1c", 0.5, 0.5, 0], ["O", "2g", 0, 0, 0.2622], ["O", "2h", 0.5, 0.5, 0.2661], ["O", "4i", 0, 0.5, 0.2515], ["O", "4l", 0.2628, 0, 0], ["O", "4m", 0.2516, 0, 0.5], ["O", "4n", 0.2521, 0.5, 0], ["O", "4o", 0.2476, 0.5, 0.5], ["O", "8r", 0.25, 0.25, 0.2495]], "relaxed_in": "r²SCAN+U (U = 1 eV on Cr)", "before_relaxation": {"source": "a calculated one from the Materials Project", "space_group": "P4/mmm", "cell": {"a": 8.552, "c": 8.617}, "sites": [["Ca", "1a", 0, 0, 0], ["Mg", "1b", 0, 0, 0.5], ["Mg", "1d", 0.5, 0.5, 0.5], ["Mg", "2e", 0, 0.5, 0.5], ["Mg", "2f", 0, 0.5, 0], ["Mg", "4j", 0.2521, 0.2521, 0], ["Mg", "4k", 0.2504, 0.2504, 0.5], ["Mg", "8s", 0.253, 0, 0.2534], ["Mg", "8t", 0.2508, 0.5, 0.2523], ["Cr", "1c", 0.5, 0.5, 0], ["O", "2g", 0, 0, 0.262], ["O", "2h", 0.5, 0.5, 0.2654], ["O", "4i", 0, 0.5, 0.2517], ["O", "4l", 0.2625, 0, 0], ["O", "4m", 0.2518, 0, 0.5], ["O", "4n", 0.2512, 0.5, 0], ["O", "4o", 0.2478, 0.5, 0.5], ["O", "8r", 0.25, 0.25, 0.2493]]}}, "values": {"formation_energy_eV_per_atom": -2.989, "energy_above_hull_meV_per_atom": 35, "band_gap_eV": 1.64, "density_g_per_cm3": 3.64, "volume_Å3_per_atom": 9.5, "magnetic_order": "ferromagnetic", "kind_of_order_is_decided_in_this_method": false, "net_moment_μB_per_formula_unit": 4.0, "dimensions_of_bonding": 3, "is_polar": false, "nearest_neighbours_Å": {"Mg–O": 1.99, "Cr–O": 2.09, "Ca–O": 2.22}, "neighbours": {"Ca": "6 O (4 at 2.22 and 2 at 2.24 Å) [CaO₆ octahedron]", "Mg1, Mg2, Mg3 and Mg4": "6 O at 1.99 to 2.14 Å [MgO₆ octahedron]", "Mg5, Mg6, Mg7 and Mg8": "6 O at 2.08 to 2.16 Å [MgO₆ octahedron, angles 87 to 95°]", "Cr": "6 O (4 at 2.09 and 2 at 2.27 Å) [CrO₆ octahedron]", "O1 and O4": "5 Mg at 2.00 to 2.16 Å and 1 Ca at 2.22 to 2.24 Å", "O2": "5 Mg (1 at 1.99 and 4 at 2.10 Å) and 1 Cr at 2.27 Å", "O3, O5, O7 and O8": "6 Mg at 2.08 to 2.14 Å", "O6": "5 Mg (2 at 2.09, 1 at 2.13 and 2 at 2.15 Å) and 1 Cr at 2.09 Å"}, "shortest_distances_of_other_pairs_Å": {"Mg–Cr": 2.96, "Mg–Mg": 2.96, "Ca–Mg": 3.02}, "lowest_mixture_of_other_formulas": [{"formula": "MgO", "space_group": "Fm-3m", "share_of_atoms": 0.938, "formation_energy_eV_per_atom": -3.047, "structure_is_from": "the Materials Project"}, {"formula": "CaCr2O4", "space_group": "Pnma", "share_of_atoms": 0.036, "formation_energy_eV_per_atom": -2.708, "structure_is_from": "the Materials Project"}, {"formula": "CaO", "space_group": "Fm-3m", "share_of_atoms": 0.021, "formation_energy_eV_per_atom": -3.293, "structure_is_from": "the Materials Project"}, {"formula": "Cr", "share_of_atoms": 0.005}], "energy_above_that_mixture_meV_per_atom": 35}, "notes_on_the_results": {"notes": ["Another state ties with parallel spins, which are shown by convention.", "Through its 6 O, Ca shares edges with 12 Mg, and corners with 6 Mg. Through its 6 O, each Mg shares edges with 0 to 1 Ca, 10 to 12 Mg and 0 to 1 Cr, and corners with 0 to 2 Ca, 2 to 6 Mg (Mg–O–Mg 174 to 180°) and 0 to 2 Cr. Through its 6 O, Cr shares edges with 12 Mg, and corners with 6 Mg.", "No other structure of this formula was found to lie lower.", "The lowest calculated mixture of competing phases rests on the fitted energy of Cr, with which that metal's compounds are usually off by 0.1 eV for each of its atoms, and seldom by over 0.3. Alloys and other metal-rich compounds of Cr are left out in r²SCAN+U, and one of them might lower the mixture.", "The magnetic order is undecided, since the lowest states are too close to rank with confidence. The spins lie 8.4 Å or more apart and hardly couple, so they would be paramagnetic at all but the lowest temperatures.", "Occupations of the d shells' natural orbitals, out of 1 for each spin, with U = 1 eV on Cr: Cr, majority 1.00 × 3, 0.98, 0.23 and minority 0.16, 0.11, 0.07, 0.06 × 2.", "The electrons with a U may settle in several states, and this is the lowest that a search found in this cell.", "Whether the band gap is direct is left open, since the calculated cell is nearly 32 copies of a smaller one, whose bands it folds together."]}, "run_times": {"relaxation_and_ground_state": ["The learned potential PET-OMat, first guess at the structure, which DFT may not use (64 atoms): 12 s on 4 vCPUs (AMD EPYC).", "r²SCAN+U single point, 14 runs (spin-polarised): from 11 s (64 atoms, 3×3×3 k-mesh, light settings) to 2.2 min (128 atoms, 4×4×4 k-mesh) on 16 vCPUs (Intel Xeon), summing to 9.2 min.", "r²SCAN+U search for the lowest filling of the orbitals, 2 runs (64 atoms, 4 k-points, spin-polarised, light settings): 52 to 60 s each on 4 vCPUs (Intel Xeon).", "r²SCAN+U relaxation (64 atoms, 3×3×3 k-mesh, spin-polarised, 6 steps): 32 s on 16 vCPUs (Intel Xeon).", "r²SCAN+U single point with band energies, 3 runs (64 atoms, 128 k-points, spin-polarised): from 97 s (bands at 18 k-points) to 2.4 min (bands at 42 k-points) on 16 vCPUs (Intel Xeon), summing to 5.9 min.", "Together these used 4.3 vCPU-hours."]}}